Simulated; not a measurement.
{"formula": "K2MnSe2", "space_group": "Ibam", "property": "magnetic ground state among collinear orders", "method": {"name": "r²SCAN+rVV10", "program": "dft", "known_error": "On insulators without a U in our tests, it told rightly whether a magnet has a net moment or is an antiferromagnet in 124 of 135, missed measured ordered moments by 0.4 μB on average, and gave an order to 9 of 22 that really have none. Its competing phases and elements may have used one too. Put on one zero, their energies agreed within 0.13 meV per atom in nine of ten, but about one magnetic run in fifty ended in another state."}, "notes": ["The moments are spins alone, and a site's is that within a sphere whose radius is about 0.4 of its atom's shortest bond.", "Without a U, the gap in r²SCAN+rVV10 of a compound with moments on an open d shell can be several times too narrow."], "caution": "Some of these results are doubtful; see the notes after them.", "values": {"magnetic_order": "antiferromagnetic", "kind_of_order_is_decided_in_this_method": true, "net_moment_μB_per_formula_unit": 0.0, "site_moments_μB": {"Mn": [4.16, -4.16]}, "list_of_orders": [{"order": "spins opposed in all of the Mn–Mn pairs at 3.24 Å, all at 7.02 Å and half at 7.45 Å", "energy_meV_per_magnetic_atom": -156}, {"order": "the ground state's order (spins opposed in all of the Mn–Mn pairs at 3.24 Å, none at 7.02 Å and all at 7.45 Å)", "energy_meV_per_magnetic_atom": -156}, {"order": "spins opposed in all of the Mn–Mn pairs at 3.24 Å, none at 7.02 Å and none at 7.45 Å", "energy_meV_per_magnetic_atom": -156}, {"order": "spins opposed in half of the Mn–Mn pairs at 3.24 Å, none at 7.02 Å and half at 7.45 Å", "energy_meV_per_magnetic_atom": -79}, {"order": "parallel spins", "energy_meV_per_magnetic_atom": 0}]}, "structure": {"cell": {"a": 7.065, "b": 13.13, "c": 6.327}, "sites": [["K", "8j", 0.1634, 0.3543, 0], ["Mn", "4a", 0, 0, 0.25], ["Se", "8j", 0.1981, 0.1061, 0]], "relaxed_in": "r²SCAN+rVV10", "starting_structure": "a measured one from the Crystallography Open Database"}, "measured": ["The measured magnetic order is antiferromagnetic, in an incommensurate cycloid, at 10 K, by neutron diffraction, on a powder (Bhutani et al., arXiv:1905.03318, 2019).", "A real order can be non-collinear, or repeat over a longer distance than any of the few arrangements that are calculated."], "ground_state": {"method": "r²SCAN+rVV10", "program": "dft", "energy_above_hull_meV_per_atom": 0}, "notes_on_the_results": {"notes": ["By their coarse meshes of k-points, the list's energies can be several meV off.", "Spins are opposed in all of the Mn–Mn pairs at 3.16 Å. The spins form alternating (011) layers, 2.8 Å apart.", "This is the lowest state found from eight collinear starts. The list's distances and energies, per Mn, are from rougher runs with fewer k-points, on the structure relaxed from parallel spins. With the two compared states relaxed and with the full k-points, this state lies 170 meV per Mn below parallel spins. The list leaves out further states, from −78 up."]}}